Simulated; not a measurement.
{"formula": "ZrNb2Co", "space_group": "P2_1/m", "property": "magnetic ground state among collinear orders", "method": {"name": "r²SCAN", "program": "dft", "known_error": "On metals of V to Ni other than oxides and halides in our tests, it told rightly whether a magnet has a net moment or is an antiferromagnet in 82 of 96, made strong magnets' net moments 14% too large on average, and gave moments to 13 of 22 that have no magnetic order. Its competing phases and elements may have used any of our builds. Put on one zero, their energies agreed within 0.13 meV per atom in nine of ten, but about one magnetic run in fifty ended in another state."}, "notes": ["r²SCAN puts the magnetic metals Cr, Fe and Co too low in energy beside many of their compounds, so one that has been made can seem unstable, most of all where that element is among its competing phases."], "values": {"magnetic_order": "none", "kind_of_order_is_decided_in_this_method": true, "net_moment_μB_per_formula_unit": 0.0}, "structure": {"cell": {"a": 3.144, "b": 8.676, "c": 5.34, "beta": 106.38}, "sites": [["Zr", "2e", 0.0821, 0.25, 0.1643], ["Nb", "4f", 0.3603, 0.0494, 0.7303], ["Co", "2e", 0.7889, 0.25, 0.5812]], "relaxed_in": "r²SCAN", "starting_structure": "a calculated one from the Alexandria database"}, "ground_state": {"method": "r²SCAN", "program": "dft", "energy_above_hull_meV_per_atom": 144}, "notes_on_the_results": {"notes": ["The crystal's structure is within 0.1 Å of space group Cmcm.", "No lower state came from starting with parallel or opposed spins."]}}